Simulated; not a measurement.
{"step": "Al(C2H5)F* → Al(C2H5)* + F*", "face": "Al₃Ta(110)", "about": "Part of a network of reactions for the thermal atomic layer deposition of Al3Ta on itself. The slab was cut from the crystal at rev-vdW-DF2's lattice (a = 3.846, c = 8.550 Å), and is 8.1 Å thick, with its lowest 57% of atoms held and Al outermost. In rev-vdW-DF2 it had the lowest surface energy of 23 endings of 9 low-index faces that aren't polar, each in its smallest cell, at chemical potentials midway between those of the film's equilibria with its two neighbouring solids. In rev-vdW-DF2's tests of this slab with Cl, CO and an adatom, a finer k-mesh than the energies' moved an energy of adsorption by up to 0.01 eV (0.7%), a wider cell (where the site was the same) by 0.01 eV (0.6%), and more held layers by 0.04 eV (2.3%), where the percentages are of those energies' mean size.", "method": "Plane-wave PAW DFT in our DFT code. rev-vdW-DF2 made the structures and vibrations, from starts that learned potentials proposed, and r²SCAN+rVV10, optB88-vdW and RPBE are single points on those structures. optB88-vdW is close kin to rev-vdW-DF2, so their agreement shows little, and RPBE has no dispersion, so it binds large fragments too weakly. A star marks what is adsorbed. Each fragment is alone in its cell on a clean face, where a film that grows is crowded and rough. Energies are electronic, with no zero-point energy unless they say so. The slab is Al66Ta18, with its lowest 48 atoms held, in a cell of 1.40 nm² by 27.5 Å, with a dipole correction. Its k-mesh is 2×2 shifted for structures and 3×3 for energies, which are extrapolated from a Gaussian smearing of 0.2 eV. Each energy had a search for lower electronic states. rev-vdW-DF2's also tested for a magnet, and the other methods have spin only where it found one. Wavenumbers are with the slab held still, so by the reduced mass the stretch of a bond to one of its atoms is too low, by up to about half where that atom is much the lighter. Reactants and products are each at their lowest found, and apart, from runs that aren't among those timed here. Atoms count as bonded within 1.22 times the sum of their covalent radii plus 0.1 Å, and hollows of different stacking aren't told apart.", "search": "The learned potential PET-MAD began 18 scans and 40 guesses with the bonds half made, and refined the lowest, which it also tried at 24 other places. Another learned potential climbed from 32 copies of the lowest tops. DFT tried 4 of the lowest paths, and a lower one may exist. Moves between sites and conformers are taken to be faster than the step. One calculator jumped between all these structures, which is the likely cause of any warning on its trajectory's energy.", "known_errors": ["Against 15 barriers of small molecules on Ru, Rh, Ir and NiAl, derived from measurements (three are those of functionals that match molecular beams, one of them RPBE), the mean absolute error was 0.41 eV (46% of the mean size) in rev-vdW-DF2, 0.50 (55%) in r²SCAN+rVV10, 0.35 (39%) in optB88-vdW and 0.16 (18%) in RPBE. On average rev-vdW-DF2 put the 7 from the gas 0.56 eV (77%) too low, the 5 splittings on the surface 0.29 eV (31%) too low and the 3 recombinations 0.28 eV (22%) too high. In rev-vdW-DF2, 29 differences between them of over 0.2 eV (0.87 on average) were 58% off, and 86% had the right sign. So rev-vdW-DF2 missed our pass mark (0.2 eV and 25%, with differences under 50% off and 85% right in sign). RPBE met it. Trends between faces are barely tested. No measured case had a halogen, a precursor or a large ligand, or was on Mo or a silicide.", "In all 26 whole reactions that were checked against tabulated enthalpies (of metal halides, carbonyls and RuO₄), all four methods put the way from the gaseous precursor to the film too far uphill, by a mean 1.6 to 1.9 eV a molecule (47% to 57% of the mean size). Their spread doesn't show this error, and how it's shared among the steps is unknown.", "A random 162 steps were searched again on PET-MAD alone, about three times as hard and from another seed. In rev-vdW-DF2 its top was over 0.1 eV lower (about 14% of a typical barrier) in 24, and that much higher in 11. Only 10 of the lower ones were converged saddles that lead to the products, and those were at most 0.5 eV lower.", "As a test of the program alone, VASP made r²SCAN+rVV10 single points on the same structures for 1099 steps of smaller fragments without spin. Its barriers differed from our DFT code's by a mean 0.004 eV (0.6% of their mean size), and by at most 0.03."], "outcome": "The top is a saddle that was converged on DFT's forces, with a negative curvature along its mode. DFT relaxations from its two sides gave the structures before and after it. Those could stop at 0.05 eV/Å, so either may be a shelf and no true minimum.", "top_above_the_reactants_eV": {"rev-vdW-DF2": 0.57, "r²SCAN+rVV10": 0.67, "optB88-vdW": 0.58, "RPBE": 0.53, "range": "0.14 eV, 24% of their mean size (0.10 eV without RPBE)"}, "reaction_energy_eV": {"rev-vdW-DF2": 0.66, "r²SCAN+rVV10": 0.75, "optB88-vdW": 0.67, "RPBE": 0.6, "range": "0.15 eV, 22% of their mean size (0.09 eV without RPBE)", "signs": "agree"}, "rates": {"about": "By transition-state theory, at kT/h over the highest in free energy of the top and the two sides, with no tunnelling, diffusion or count of equivalent paths. Where two fragments meet, a constant is per site, and is to be multiplied by both coverages. The adsorbate's atoms vibrate harmonically on a rigid slab, with imaginary modes and those under 50 cm⁻¹ raised to that, which understates the entropy of what is loosely bound.", "°C": [200, 300, 400], "forward": {"rev-vdW-DF2_zero_point_change_to_the_top_eV": -0.02, "rev-vdW-DF2_prefactor_over_the_top_at_300_°C_per_s": "1.3e+13", "log10_rate_constant_per_s": {"rev-vdW-DF2": [6.6, 7.9, 8.8], "r²SCAN+rVV10": [5.5, 7.0, 8.1], "optB88-vdW": [6.4, 7.7, 8.7], "RPBE": [7.2, 8.4, 9.2], "range": [1.7, 1.4, 1.1], "range_without_RPBE": [1.1, 0.9, 0.7]}}, "backward": "In every method its free energy only falls, so it's at the theory's ceiling of kT/h, about 1e13 per s."}, "in_rev-vdW-DF2": {"apart": {"Al(C2H5)F*": "Al to 4 Al and 1 Ta; F to 1 Al", "Al(C2H5)*": "Al to 3 Al and 1 Ta", "F*": "F to 2 Al"}, "along_the_path": {"before": {"eV_against_the_top_on_the_structures_mesh": -0.55, "parting_Al1–F9_Å": 1.86, "bonded": "Al to 4 Al and 1 Ta; F to 1 Al"}, "top": {"eV_against_the_top_on_the_structures_mesh": 0.0, "parting_Al1–F9_Å": 2.59, "bonded": "Al to 4 Al and 1 Ta; F to 2 Al"}, "after": {"eV_against_the_top_on_the_structures_mesh": -0.04, "parting_Al1–F9_Å": 2.84, "bonded": "Al to 4 Al and 1 Ta; F to 2 Al"}}, "at_the_top": {"bonds_to_the_slab_Å": {"Al1–Ta(s)": [2.59], "Al1–Al(s)": [2.8, 2.89, 2.95, 3.08], "F9–Al(s)": [1.83, 2.27]}, "own_bonds_Å": {"Al1–C2": 1.97, "C2–H3": 1.1, "C2–H4": 1.1, "C2–C5": 1.54, "C5–H6": 1.1, "C5–H7": 1.1, "C5–H8": 1.1}, "bader_charge_e": -0.58, "bader_charges_e": {"Al1": 1.07, "C2": -0.67, "H3": -0.01, "H4": -0.0, "C5": 0.03, "H6": -0.01, "H7": -0.02, "H8": -0.01, "F9": -0.97}, "work_function_eV": {"clean": 4.01, "with_it": 3.97}, "d_band_centre_of_the_bonded_atoms_when_clean_eV": 0.47, "largest_move_of_a_slab_atom_Å": 0.14, "wavenumbers_cm-1": "98i 26 49 76 95 116 157 193 228 276 393 597 604 902 930 971 1165 1210 1361 1389 1444 1458 2920 2922 2964 2978 2994", "structure_Å": "Al1 0.00 0.00 1.33; C2 -0.27 -0.01 3.28; H3 -0.35 -1.06 3.62; H4 0.64 0.40 3.75; C5 -1.51 0.79 3.72; H6 -1.43 1.85 3.43; H7 -2.44 0.39 3.28; H8 -1.64 0.76 4.82; F9 0.42 2.55 1.52; Ta(s) 0.13 0.15 -1.25; Al(s) 1.51 -2.10 0.03; Al(s) -1.25 2.32 0.01; Al(s) -1.25 -2.13 0.01; Al(s) 1.54 2.36 0.09"}}, "notes": ["In rev-vdW-DF2, r²SCAN+rVV10, optB88-vdW, RPBE the top lies below the reactants or the products, so the barrier is only the rise to the higher of those."], "run_times": ["a search for a fragment's poses with the learned potential PET-MAD (93 atoms): 472 s on 16 vCPUs (AMD EPYC).", "a search for a step's saddles with the learned potential PET-MAD (93 atoms): 882 s on 16 vCPUs (AMD EPYC).", "rev-vdW-DF2 search for a saddle and its ends in our DFT code, with the learned potential PET-MAD choosing the steps, 2 runs (93 atoms): 721 to 1,372 s each on 16 vCPUs (AMD EPYC, Intel Xeon).", "rev-vdW-DF2 relaxation of a slab in our DFT code (84 atoms): 35 s on 16 vCPUs (AMD EPYC).", "rev-vdW-DF2 single point on a slab in our DFT code, with a search for lower electronic states, 3 runs (84 to 93 atoms): 17 to 401 s each on 16 vCPUs (AMD EPYC, Intel Xeon).", "r²SCAN+rVV10 single point on a slab in our DFT code, with a search for lower electronic states, 2 runs (84 to 93 atoms): 101 to 164 s each on 16 vCPUs (AMD EPYC).", "optB88-vdW single point on a slab in our DFT code, with a search for lower electronic states, 2 runs (84 to 93 atoms): 38 to 50 s each on 16 vCPUs (AMD EPYC).", "RPBE single point on a slab in our DFT code, with a search for lower electronic states, 2 runs (84 to 93 atoms): 42 to 43 s each on 16 vCPUs (AMD EPYC).", "searches for saddles and their ends with a learned potential, and not DFT (93 atoms): 47 s on one shared H100.", "rev-vdW-DF2 force constants of an adsorbate by finite differences in our DFT code, 2 runs (93 atoms): 350 to 1,646 s each on 16 vCPUs (AMD EPYC, Intel Xeon)."]}